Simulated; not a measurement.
{"formula": "CoIr7", "space_group": "Fm-3m", "property": "magnetocrystalline anisotropy and orbital moments", "method": {"name": "r²SCAN with spin–orbit coupling, by second variation with a local stand-in for r²SCAN's exchange–correlation kernel in the spins' response", "program": "dft", "known_error": "We haven't tested its orbital moments against measurements."}, "notes": ["Orbital moments are means over a site's atoms, within atomic spheres, in second variation, and positive where parallel to the atom's spin.", "The finest k-mesh has 343 points, with 72 empty bands and a smearing of 0.1 eV.", "An element's sites are numbered as they come in the structure.", "The remaining notes are on the crystal's structure and ground state.", "r²SCAN puts the magnetic metals Cr, Fe and Co too low in energy beside many of their compounds, so one that has been made can seem unstable, most of all where that element is among its competing phases.", "r²SCAN can give a metal moments that are too large, or that the real one lacks, and can choose the wrong order."], "caution": "The crystal's structure or ground state is in some doubt; see the notes after the results.", "values": {"anisotropy_constant_MJ_per_m3": null, "spin_magnetisation_T": 0.38, "orbital_moments_μB": {"spins along a": {"Co": 0.07, "Ir1": 0.005, "Ir2": 0.02}}}, "structure": {"cell": {"a": 7.643}, "sites": [["Co", "4a", 0, 0, 0], ["Ir", "4b", 0.5, 0.5, 0.5], ["Ir", "24d", 0, 0.25, 0.25]], "relaxed_in": "r²SCAN", "starting_structure": "a calculated one from the Alexandria database"}, "ground_state": {"method": "r²SCAN", "program": "dft", "energy_above_hull_meV_per_atom": 1, "magnetic_order": "ferromagnetic", "kind_of_order_is_decided_in_this_method": false}, "notes_on_the_results": {"notes": ["Spin–orbit coupling is added to the collinear state by second variation. In r²SCAN the spin moments within atomic spheres are Co 2.26, Ir1 0.07, Ir2 0.24 μB.", "The crystal and its order are cubic, so to second order in the coupling no direction is favoured. The fourth-order constant that is left isn't calculated. In a metal it is usually some hundredths of a MJ/m³, but can be much more where an atom has a large orbital moment.", "The remaining notes are on the crystal's structure and ground state.", "The magnetic order is undecided, since the lowest states are too close to rank with confidence."]}, "run_times": {"this_property": ["r²SCAN single point with force-theorem magnetic anisotropy (8 atoms, 7×7×7 k-mesh, spin-polarised): 52 s on 4 vCPUs (Intel Xeon)."]}}